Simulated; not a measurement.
{"formula": "RbH2PO2", "space_group": "Pnma", "property": "electric field gradients and quadrupole couplings", "method": {"name": "r²SCAN", "program": "dft", "known_error": "In our tests on 74 crystals, 83 quadrupole couplings of various elements lay typically 10% from the measured ones, and within 25% four times in five, though small ones can be far off."}, "notes": ["The gradients are for atoms at rest. Vzz is the tensor's principal value of largest size. A coupling is the size of eQVzz/h, for the isotope's tabulated quadrupole moment Q (Stone, IAEA, INDC(NDS)-0833, 2021). A site's number counts its element's sites in the structure's order.", "Our tests had no ²H. Where water or a CH₃, NH₃ or NH₄ group turns, a measured coupling is an average, and can be far smaller.", "The remaining notes are on the crystal's structure and ground state.", "The gap in r²SCAN is typically 20 to 30% too narrow, by our tests."], "values": {"sites": {"Rb": {"Vzz_1e21_V_per_m2": 2.71, "asymmetry": 0.49, "Vzz_axis": "at 70° to its shortest bond (to O)", "isotope": "87Rb", "quadrupole_coupling_size_MHz": 8.74, "highest_NQR_line_MHz": 4.54}, "H1": {"Vzz_1e21_V_per_m2": 1.6, "asymmetry": 0.04, "isotope": "2H", "quadrupole_coupling_size_MHz": 0.111, "highest_NQR_line_MHz": 0.084}, "H2": {"Vzz_1e21_V_per_m2": 1.58, "asymmetry": 0.03, "isotope": "2H", "quadrupole_coupling_size_MHz": 0.109, "highest_NQR_line_MHz": 0.083}, "P": {"Vzz_1e21_V_per_m2": -1.94, "asymmetry": 0.23}, "O": {"Vzz_1e21_V_per_m2": 7.18, "asymmetry": 0.2, "isotope": "17O", "quadrupole_coupling_size_MHz": 4.45, "highest_NQR_line_MHz": 1.32}}}, "structure": {"cell": {"a": 7.887, "b": 6.444, "c": 7.528}, "sites": [["Rb", "4c", 0.1293, 0.25, 0.1394], ["H", "4c", -0.0177, 0.25, 0.5547], ["H", "4c", 0.2613, 0.25, 0.5509], ["P", "4c", 0.1232, 0.25, 0.6725], ["O", "8d", 0.1251, 0.0492, 0.7746]], "relaxed_in": "r²SCAN", "starting_structure": "a measured one from the Crystallography Open Database"}, "ground_state": {"method": "r²SCAN", "program": "dft", "energy_above_hull_meV_per_atom": 37, "magnetic_order": "none"}, "run_times": {"this_property": ["r²SCAN single point with electric field gradients (24 atoms, 120 k-points): 6 s on 16 vCPUs (AMD EPYC)."]}}